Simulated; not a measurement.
{"formula": "C6H18I2N2", "space_group": "P2_1/c", "property": "relaxed structure and formation energy", "method": {"name": "r²SCAN+rVV10", "program": "dft", "known_error": "On molecular and organic crystals with hydrogen in our tests, none with a Hubbard U, it put 14 formation energies 0.1 eV per atom below their measured enthalpies, and made volumes 5% too small, on average. Its competing phases and elements may have used any of our builds. Put on one zero, their energies agreed within 0.13 meV per atom in nine of ten, but about one magnetic run in fifty ended in another state."}, "notes": ["The values with spin–orbit coupling rest on a further run, with no atom moved. All the others leave it out.", "The hull is built from a list of measured and predicted phases of these elements, in the same method. Most of those were relaxed by a learned potential and then loosely by DFT, which in a few left the potential's cell as it was.", "The formation energy leaves out zero-point energy, which matters with so much hydrogen, and in our tests those of compounds rich in N–H bonds lay 0.06 to 0.19 eV per atom below their measured enthalpies.", "The cohesive energy is relative to free atoms, and not to free molecules.", "An organic compound can lie far above the hull and still keep, since its bonds change only over high barriers.", "The groups are judged by their atoms' distances, and leave out bonds to metals.", "A label such as C1 counts that element's sites, in the structure's order.", "The formation energy is relative to graphite, H₂ molecules, N₂ molecules and solid I₂.", "Our list of phases has no other structure of this formula, so none was compared.", "In a crystal of molecules, the gap in r²SCAN+rVV10 was typically 35 to 45% narrower than by G₀W₀ in our tests.", "With spin–orbit coupling a gap in r²SCAN+rVV10 is usually too narrow, so it needn't be nearer the real one than the gap without."], "values": {"formation_energy_eV_per_atom": -0.275, "energy_above_hull_meV_per_atom": 54, "cohesive_energy_eV_per_atom": 3.87, "band_gap_eV": 4.87, "gap_is_direct": true, "least_direct_gap_eV": 4.87, "density_g_per_cm3": 2.11, "volume_Å3_per_atom": 10.46, "magnetic_order": "none", "formation_energy_with_spin_orbit_eV_per_atom": -0.273, "band_gap_with_spin_orbit_eV": 4.64, "least_direct_gap_with_spin_orbit_eV": 4.64, "covalent_groups_of_non_metals_per_formula_unit": {"C6H18N2": 1}, "dimensions_of_bonding": 0, "is_polar": false, "nearest_neighbours_Å": {"H–N": 1.03, "C–H": 1.09, "H–I": 2.56}, "neighbours": {"C1": "2 H at 1.09 Å (109° apart), 1 N at 1.50 Å and 1 C at 1.51 Å (N–C–C 112°)", "C2 and C3": "2 H at 1.09 to 1.10 Å (106° apart) and 2 C at 1.51 to 1.52 Å (C–C–C 112 to 114°)", "H1, H3, H5, H7, H8 and H9": "1 C at 1.09 to 1.10 Å", "H2": "1 N at 1.03 Å, facing 1 I at 2.76 Å (N–H···I 141°)", "H4 and H6": "1 N at 1.03 to 1.04 Å, facing 1 I at 2.56 to 2.60 Å (N–H···I 151 to 165°)", "N": "3 H (2 at 1.03 and 1 at 1.04 Å) and 1 C at 1.50 Å", "I": "2 H at 2.56 and 2.60 Å (84° apart)"}, "lowest_mixture_of_other_formulas": [{"formula": "CH4", "space_group": "I-43m", "share_of_atoms": 0.446, "formation_energy_eV_per_atom": -0.258, "structure_is_from": "the Materials Project"}, {"formula": "NH4I", "space_group": "P4/nmm", "share_of_atoms": 0.429, "formation_energy_eV_per_atom": -0.499, "structure_is_from": "the Materials Project"}, {"formula": "C", "share_of_atoms": 0.125}], "energy_above_that_mixture_meV_per_atom": 54}, "measured": ["Measured at 295 K: a = 4.888 Å, b = 12.876 Å, c = 9.749 Å and β = 90.42° (Acta Crystallographica C, 2008; COD 2016791). The relaxed volume is 4.5% smaller. In the measured cell, the relaxed fractional coordinates put every atom but H within 0.05 Å of its measured place, and every H within 0.20 Å. A measured place of H is often rough, above all where it was found with X-rays, which hardly see H and put it too near the atom that it is bonded to.", "Measured: volume 10.96 Å³/atom (295 K, diffraction)."], "structure": {"cell": {"a": 4.779, "b": 12.565, "c": 9.756, "beta": 90.5}, "sites": [["C", "4e", 0.0291, 0.0581, 0.3192], ["C", "4e", 0.0768, 0.0195, 0.0638], ["C", "4e", 0.1056, 0.5135, 0.3094], ["H", "4e", 0.1015, 0.5438, 0.0916], ["H", "4e", 0.1215, 0.7139, 0.2067], ["H", "4e", 0.1476, 0.1014, 0.0462], ["H", "4e", 0.1533, 0.2035, 0.4017], ["H", "4e", 0.1598, 0.0694, 0.7874], ["H", "4e", 0.2, 0.199, 0.2334], ["H", "4e", 0.2356, 0.0239, 0.3387], ["H", "4e", 0.2659, 0.5285, 0.5802], ["H", "4e", 0.3041, 0.5549, 0.3287], ["N", "4e", 0.0661, 0.1762, 0.311], ["I", "4e", 0.4448, 0.7035, 0.9165]], "relaxed_in": "r²SCAN+rVV10", "before_relaxation": {"source": "a measured one from the Crystallography Open Database", "space_group": "P2_1/c", "cell": {"a": 4.888, "b": 12.876, "c": 9.749, "beta": 90.42}, "sites": [["C", "4e", 0.0321, 0.0608, 0.3179], ["C", "4e", 0.0725, 0.0216, 0.0632], ["C", "4e", 0.101, 0.5158, 0.3091], ["H", "4e", 0.0757, 0.5423, 0.1025], ["H", "4e", 0.1063, 0.704, 0.2055], ["H", "4e", 0.1212, 0.0935, 0.0464], ["H", "4e", 0.1238, 0.2002, 0.3897], ["H", "4e", 0.1454, 0.0564, 0.7917], ["H", "4e", 0.1704, 0.1932, 0.2429], ["H", "4e", 0.2126, 0.0306, 0.3296], ["H", "4e", 0.2404, 0.5169, 0.5785], ["H", "4e", 0.2714, 0.5523, 0.3263], ["N", "4e", 0.0576, 0.1762, 0.3105], ["I", "4e", 0.4533, 0.7031, 0.9159]]}}, "notes_on_the_results": {"notes": ["DFT reaches this structure both by itself and after a learned potential has taken the relaxation's first steps. No distortion of lower symmetry was looked for, except any that an order of spins or orbitals brings, so the crystal may be unstable against one.", "The strongest bonds, judged by their lengths, form separate C₆H₁₈N₂ groups and single I atoms, and the shortest contact between those is H–H at 2.31 Å. That joins two of one kind of part, and not parts of different kinds. Between atoms other than H it is N–I at 3.54 Å.", "The relaxed crystal is itself among the listed phases, and the Materials Project or the COD lists a sample in its space group.", "No moments survive from a start with parallel spins.", "The band gap is direct, at Γ."]}, "run_times": {"relaxation_and_ground_state": ["The learned potential PET-MAD, first guess at the structure, which DFT may not use (56 atoms): 30 s on 4 vCPUs (AMD EPYC).", "r²SCAN+rVV10 single point, 3 runs (56 atoms): from 7 s (12 k-points) to 11 s (16 k-points, spin-polarised) on 16 vCPUs (Intel Xeon), summing to 29 s.", "r²SCAN+rVV10 relaxation, 4 runs (56 atoms): from 18 s (64 k-points, 2 steps) to 26 s (20 k-points, 9 steps) on 16 vCPUs (Intel Xeon), summing to 89 s.", "r²SCAN+rVV10 single point with band energies, 2 runs (56 atoms, 16 k-points): 12 s (bands at 5 k-points) and 30 s (bands at 74 k-points) on 16 vCPUs (Intel Xeon).", "r²SCAN+rVV10+SOC single point with band energies, 2 runs (56 atoms, 12 k-points): 21 s (with a search for the band edges over many further k-points) and 28 s (bands at 11 k-points) on 16 vCPUs (Intel Xeon).", "Together these used 58 vCPU-minutes."]}}